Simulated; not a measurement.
{"formula": "MnCoSi", "space_group": "Pnma", "property": "dilute substitutional solute", "of": {"solute": "Sb"}, "method": {"name": "r²SCAN supercell, relaxed in a fixed cell and corrected for its strain", "program": "dft", "known_error": "In pure non-magnetic metals, plain r²SCAN missed 22 measured heats of solution by 0.13 eV on average and up to 0.5, 32 changes of volume by 0.6 Å³ and up to 3.8, with transition metals' the worst, and 18 bindings with a vacancy by 0.07 eV and up to 0.2, and all three heats at saturation were 0.3 to 0.7 eV too high; no compound was checked; no magnet was checked in this functional."}, "notes": ["One atom of Sb took the place of one of Si or Mn or Co in a ferromagnetic supercell of 72 atoms that repeats every 9.6 Å, and the atoms were relaxed in the fixed cell. Each of three unlike sites was calculated.", "The remaining notes are on the crystal's structure and ground state.", "r²SCAN can give a metal moments that are too large, or that the real one lacks, and can choose the wrong order.", "r²SCAN's large moments on Mn made several metals' volumes over 5% too large in our tests."], "structure": {"cell": {"a": 5.764, "b": 3.705, "c": 6.743}, "sites": [["Mn", "4c", 0.0165, 0.25, 0.1872], ["Co", "4c", 0.1615, 0.25, 0.5581], ["Si", "4c", 0.2757, 0.25, 0.8784]], "relaxed_in": "r²SCAN", "starting_structure": "a measured one from the Crystallography Open Database"}, "values": {"replaces": "Si", "heat_of_solution_from_its_element_eV": 1.56, "chemical_potential_of_the_replaced_atom_for_that_heat_from_its_element_eV": -0.52, "heat_of_solution_at_saturation_eV": 1.73, "change_of_volume_Å3_per_solute_atom": 10.4}, "ground_state": {"method": "r²SCAN", "program": "dft", "energy_above_hull_meV_per_atom": 0, "magnetic_order": "ferromagnetic"}, "notes_on_the_results": {"notes": ["Its heat of solution on Si is 1.56 eV, counted from rhombohedral Sb (space group R-3m). That is for the growth of the host that favours the solute most, with a chemical potential, counted from the element at 0 K, of −0.52 eV for Si, in equilibrium with solid Mn₅Si₃ from the Materials Project and solid Co₂MnSi from the Materials Project. The heat would be 3.07 eV on Mn and 3.99 eV on Co, in the growth that favours each. So those differences needn't be site preferences. The Sb prefers the site of Si to that of Mn by 1.65 eV where the host is grown poorest in Si, the site of Si to that of Mn by 1.37 eV where it is poorest in Mn, and the site of Si to that of Mn by 1.28 eV where it is poorest in Co. At saturation the heat on Si is 1.73 eV, with chemical potentials, counted from the elements at 0 K, of −0.04 eV for Sb and −0.38 eV for Si, in equilibrium with solid Co₂MnSi from the Materials Project and solid MnSb from the Materials Project. The higher the heat at saturation, the less dissolves.", "With the Sb on Si, relaxing moves the nearest atoms: 4 Co by 0.13 Å outwards on average; 5 Mn by 0.13 Å outwards on average. The Sb ends 0.11 Å off the site, and as nearest neighbours has 4 Co at 2.38 to 2.46 Å and 5 Mn at 2.64 to 2.71 Å. By the cell's stress and the host's bulk modulus, each atom of Sb would swell the crystal by 10.4 Å³, or 87% of a mean atom's volume. For the fixed cell's strain, 0.05 eV has been taken off its energy there. For a large misfit, larger cells changed the heats by up to 0.2 eV in our three tests, and may change them by more. The Sb has next to no moment. It changes the crystal's net moment by −0.42 μB.", "On Mn the Sb would change the volume by +10.2 Å³, and has 6 Co at 2.61 to 2.83 Å, 5 Si at 2.67 to 2.71 Å and 4 Mn at 3.04 to 3.15 Å. On Co it would change the volume by +11.8 Å³, and has 4 Si at 2.54 to 2.60 Å, 2 Co at 2.63 Å and 6 Mn at 2.70 to 2.84 Å.", "No site between the atoms was calculated. Each cell was relaxed again after the Sb had been pushed 0.3 Å off its place, so that no symmetry could hold it. That gained no more than 0.02 eV. A lower form may still have been missed. Zero-point motion and the entropy of vibrations are left out."]}, "run_times": {"this_property": ["Choice of a supercell: 2 s on 16 vCPUs (Intel Xeon).", "r²SCAN single point (12 atoms, 1,080 k-points, spin-polarised): 2.1 min on 16 vCPUs (AMD EPYC).", "r²SCAN single point, 5 runs (spin-polarised): from 1.7 min (12 atoms, 1,080 k-points) to 15 min (72 atoms, 180 k-points) on 16 vCPUs (AMD EPYC), summing to 46 min.", "r²SCAN relaxation in a fixed cell, 9 runs (72 atoms, 18 k-points, spin-polarised): from 2.3 min (4 steps) to 3.2 min (6 steps) on 16 vCPUs (AMD EPYC), summing to 26 min.", "Together these used 20 vCPU-hours.", "Its runs, timed or not, include those on the perfect crystal, but not any shared ones behind its elements' energies and its competing phases."]}}